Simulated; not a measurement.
{"formula": "MgZnSe2", "space_group": "Pmn2_1", "property": "point defect", "of": {"defect": "Se on Zn's site"}, "method": {"name": "HSE06 supercell at one k-point, with the atoms held where r²SCAN+rVV10 left them after a search in PBEsol, and corrected for its size", "program": "VASP 6.6.1, with our DFT code for the band gap and the permittivities, and pydefect 0.10.1 for the correction", "known_error": "This sort of defect wasn't checked systematically, but donors' levels deeper than 0.1 eV were 0.3 eV from measured ones on average, and anion vacancies' 0.5 eV."}, "notes": ["Charges from +4 to −2 were calculated, in a supercell of 48 atoms whose images lie 10.0 Å apart. There, at one mean-value k-point, away from Γ, VASP relaxed 29 defect structures with PBEsol, and then, with r²SCAN+rVV10, the best at each charge that the defect held. A relaxation stops, often at its first step in the second functional, once it is predicted to gain under 4 meV more in the first or 8 meV in the second, and that gain is counted. One that runs out of steps may have up to 50 meV left. The size correction (after Kumagai and Oba) uses a static permittivity of 7.8 to 8.0 by axis.", "Only the nearest neighbours are listed, so longer bonds may be left out.", "The remaining notes are on the crystal's structure and ground state.", "The gap in r²SCAN+rVV10 is typically 20 to 30% too narrow, by our tests."], "caution": "Some of these results are doubtful; see the notes after them.", "structure": {"cell": {"a": 4.08, "b": 8.203, "c": 5.783}, "sites": [["Mg", "2a", 0, 0.1315, 0], ["Zn", "2a", 0, 0.6188, 0.004], ["Se", "2a", 0, 0.3832, 0.264], ["Se", "2a", 0, 0.8679, 0.2374]], "relaxed_in": "r²SCAN+rVV10", "starting_structure": "a calculated one from the Alexandria database"}, "values": {"host_band_gap_eV": 2.98, "stable_charges": [2, 1, 0, -1, -2], "transition_levels": [{"charges": "+2/+1", "above_valence_band_eV": 0.34, "below_conduction_band_eV": 2.64}, {"charges": "+1/0", "above_valence_band_eV": 0.74, "below_conduction_band_eV": 2.24}, {"charges": "0/-1", "above_valence_band_eV": 2.13, "below_conduction_band_eV": 0.85}, {"charges": "-1/-2", "above_valence_band_eV": 2.35, "below_conduction_band_eV": 0.63}]}, "ground_state": {"method": "r²SCAN+rVV10", "program": "our DFT code", "energy_above_hull_meV_per_atom": 25, "magnetic_order": "none"}, "notes_on_the_results": {"notes": ["VASP then ran HSE06 on five of the defect's structures and on the perfect cell, with the atoms held. Those are the states that were stable in r²SCAN or might become so, and the hybrid hasn't tested any other charge. The valence-band top is the perfect cell's highest level, moved by r²SCAN's step from its k-point to the true top, and the gap of 3.0 eV is HSE06's by our DFT code.", "As the Fermi level rises through the gap, the defect's charge goes from +2 to +1, then 0, then −1, then −2. (+2/+1) lies 0.34 eV above the valence-band top and 2.64 eV below the conduction-band bottom. (+1/0) lies 0.74 eV above the valence-band top and 2.24 eV below the conduction-band bottom. (0/−1) lies 2.13 eV above the valence-band top and 0.85 eV below the conduction-band bottom. (−1/−2) lies 2.35 eV above the valence-band top and 0.63 eV below the conduction-band bottom.", "Counting from the valence-band top, the study from r²SCAN+rVV10's energies, in the same gap, has (+2/+1) at 0.34 eV; (+1/0) at 0.79 eV; (0/−1) at 2.04 eV; (−1/−2) at 2.34 eV.", "At a charge of +2, it has 4 Se at 2.55 to 2.60 Å, where Zn had 4 Se at 2.46 Å. At a charge of +1, with one unpaired electron and 86% of the atoms' spin on two Se, it has 4 Se at 2.54 to 2.99 Å, where Zn had 4 Se at 2.46 Å, and lies 0.5 Å off the site. At a charge of 0, it has 3 Se at 2.57 to 2.60 Å, where Zn had 4 Se at 2.46 Å (of which 1 Se is now 3.36 Å away), and lies 0.9 Å off the site. At a charge of −1, with one unpaired electron and 59% of the atoms' spin on one Se, it has 3 Se at 2.51 to 3.04 Å and 1 Mg at 2.97 Å, where Zn had 4 Se at 2.46 Å (of which 1 Se is now 3.49 Å away), and lies 1.2 Å off the site. At a charge of −2, it has 2 Se at 2.46 to 2.87 Å, 1 Zn at 2.57 Å and 1 Mg at 2.62 Å, where Zn had 4 Se at 2.46 Å (of which 2 Se are now 3.55 to 3.60 Å away), and lies 1.6 Å off the site, and one Se atom has moved 1.2 Å away from the defect's site.", "The charge −1 is stable by only 0.11 eV, which is within this method's error, so it may not be stable at all. HSE06 often makes so wide a gap too narrow, by a few tenths of an eV or, in the widest, by over 2 eV, so levels may lie further from one edge or both than is given, and one just inside the true gap may be missed.", "Another form of this crystal is 1 meV per atom lower, so this one may be unstable to a distortion that this supercell can't hold."]}, "run_times": {"this_property": ["Our DFT code, r²SCAN single point, 2 runs (8 atoms): 10 s (48 k-points) and 13 s (210 k-points) on 4 vCPUs.", "Our DFT code, r²SCAN single point with band energies, 3 runs (8 atoms): from 6 s (48 k-points, bands at 4 k-points) to 13 s (48 k-points, bands at 87 k-points) on 4 vCPUs (AMD EPYC), summing to 26 s.", "Our DFT code, HSE06 single point (8 atoms, 64 k-points): 44 s on 16 vCPUs (Intel Xeon).", "Our DFT code, r²SCAN DFPT Γ-point phonons, permittivity and Born charges with their ground state (8 atoms, 80 k-points, 350-point k-mesh for the density and further k-points of its own for the field's response): 2.2 min on 4 vCPUs (AMD EPYC 9R45).", "pydefect, finite-size charge corrections, 31 runs: 2 to 3 s each on 4 vCPUs, summing to 70 s.", "Its runs, timed or not, include those on the perfect crystal, and the semilocal search for the defect's structures."]}}